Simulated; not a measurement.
{"title": "Diffusion of Ga through CoSi₂, by Si vacancies", "series": ["Ga in silicides, on a non-metal's site", "Guests in CoSi₂, on the Si site"], "method": "Plane-wave PAW DFT in our DFT code, in a neutral periodic cell of the ideal crystal, of fixed size, at 0 K, with no zero-point energy or spin–orbit coupling. The learned potential PET-OMat-S 1.0 proposed starting structures, and gives none of the values. r²SCAN relaxed them with quicker settings: a 2×2×2 k-mesh, a smearing of 0.2 eV, coarser grids, larger cores for a host's late metals, and plane waves that fade out around 390 eV. r²SCAN's energies are single points at those structures, on a 5×5×5 mesh (interpolated from a coarser one) with that cutoff at 510 eV and a search for lower electronic and magnetic states, and are extrapolated from a smearing of 0.1 eV to none. PBEsol, RPBE and optB86b-vdW gave single points on the coarse mesh, with spin only where r²SCAN has moments and with those structures stretched to each one's own lattice, and take r²SCAN's correction for the mesh.", "search": "The potential found 27 forms and tried 111 paths between them. r²SCAN then made 19 relaxations, screened the saddles that could matter by single points, and made 14 climbing-image elastic bands, from bent starts. No saddle's vibrations were calculated. The search allows one vacancy, within 4.8 Å of the guest, and at most one host atom on a wrong site, so it leaves out clusters of vacancies. This is diffusion through the perfect lattice, while in a real film grain boundaries are often much faster.", "definitions": "The migration barrier is the highest saddle of the lowest path found on which the guest can travel without end, over the defect's lowest form. The pair has to travel as a whole, so the vacancy must also get round the guest, or leave it and come back. A binding energy is positive where the two attract. The activation energies are the highest saddle over the lone guest on its site, with and without the cost of making the vacancy, and hold at low temperature while few guests are paired. But where a vacancy costs less than the binding energy, most guests on these sites are paired in equilibrium, so the one with equilibrium vacancies counts from the pair, and equals the migration barrier. Clusters aren't allowed for. A guest that prefers another sort of site has to pay that difference too. A removed host atom goes to a reservoir at either of two limits. Each is where the host meets that pure element (hexagonal close-packed Co; diamond-cubic Si) or, if that comes first, where the other element's vacancies cost nothing. Each method has its own limits, which are named as in r²SCAN. These are outer bounds, which ignore antisites, the host's other compounds and any that the guest would form. A relaxation volume is by how much the defect would swell a free crystal, and directions are on the conventional cell's three axes.", "known_errors": "Against measurements, the main method's activation energies with equilibrium vacancies, taken at a pure element's chemical potential or midway between the two and not at these records' narrower limits, were 51% off on average (2.25 eV, and at worst 101% too high, for Mo in MoSi₂) for 10 cases in TiC, ZrC, NbC, NiAl, MoSi₂, TiSi₂, CoSi₂ and TiN, and 9 were too high. That misses our mark for the values. The other functionals erred alike. The cell's size and the search's limits explain a part. The rest, which wasn't tested, is probably that real samples are off stoichiometry, and diffuse by clusters of defects or along boundaries. So diffusion in a real film may be many decades faster. The barrier wasn't checked apart from the other terms. In tests, a final mesh 1.6 times as dense moved 9 barriers by 0.01 eV on average (0.4% of their size, and 0.03 eV at most), and 21 vacancies' formation energies by 0.03 eV on average (1.4% of their size, and 0.13 eV at most). Cells of twice the size moved 14 barriers by 0.09 eV on average (3.0% of their size, and 0.39 eV at most), and 12 vacancies' formation energies by 0.07 eV on average (2.3% of their size, and 0.29 eV at most). VASP in our DFT code's place moved 7 barriers by 0.01 eV on average (0.3% of their size, and 0.02 eV at most), and 4 vacancies' formation energies by 0.01 eV on average (0.3% of their size, and 0.02 eV at most). The search can miss a lower path or form. Of 53 routes that a test searched again, twice as hard and with other potentials, 4 ended with a saddle or a resting form over 0.1 eV lower, and 2 with one that much higher, by up to 23% of the barrier. Binding energies are less sure in proportion. The denser mesh moved 7 of them by 0.03 eV on average (9% of their size, and 0.06 eV at most), and the larger cells moved 10 by 0.04 eV (10%, and 0.14 eV at most).", "doubts": ["Some of these results are doubtful; see the notes after them."], "host": {"name": "CoSi₂", "structure": "fluorite", "space_group": "Fm-3m (225)", "r²SCAN lattice constants, Å": [5.316, 5.316, 5.316], "r²SCAN bulk modulus, GPa": 197, "supercell": "192 sites, at least 15.04 Å from their images", "formation energy, eV per atom": {"r²SCAN": -0.41, "PBEsol": -0.58, "RPBE": -0.41, "optB86b-vdW": -0.45}, "r²SCAN mean Bader charges, e": {"Co": -1.16, "Si": 0.58}, "r²SCAN chemical potentials, in eV from the pure elements'": {"Co-rich": {"Co": 0.0, "Si": -0.62}, "Si-rich": {"Co": -1.23, "Si": 0.0}}}, "values": {"migration barrier, eV": {"r²SCAN": 1.61, "PBEsol": 1.62, "RPBE": 1.49, "optB86b-vdW": 1.56}, "vacancy's formation energy, eV": {"against pure Si": {"r²SCAN": 2.34, "PBEsol": 2.58, "RPBE": 2.0, "optB86b-vdW": 2.21}, "Co-rich": {"r²SCAN": 1.73, "PBEsol": 1.71, "RPBE": 1.38, "optB86b-vdW": 1.54}, "Si-rich": {"r²SCAN": 2.34, "PBEsol": 2.58, "RPBE": 2.0, "optB86b-vdW": 2.21}}, "activation energy with equilibrium vacancies, eV": {"Co-rich": {"r²SCAN": 3.25, "PBEsol": 3.23, "RPBE": 2.78, "optB86b-vdW": 3.01}, "Si-rich": {"r²SCAN": 3.86, "PBEsol": 4.1, "RPBE": 3.4, "optB86b-vdW": 3.68}}, "binding energy of the lowest pair, eV": {"r²SCAN": 0.09, "PBEsol": 0.1, "RPBE": 0.1, "optB86b-vdW": 0.09}, "activation energy at a fixed concentration of vacancies, eV": {"r²SCAN": 1.52, "PBEsol": 1.52, "RPBE": 1.4, "optB86b-vdW": 1.46}, "r²SCAN binding energy of a pair 4.6 Å apart, eV": 0.09, "the path's highest hop that moves the guest": {"in which": "the guest moves 2.67 Å", "its top over the lowest pair, eV": {"r²SCAN": 1.16, "PBEsol": 1.06, "RPBE": 0.95, "optB86b-vdW": 0.97}}, "directions": "That barrier is for travel in all three dimensions.", "agreement": "r²SCAN, PBEsol, RPBE and optB86b-vdW put the migration barrier from 1.49 to 1.62 eV, a spread of 8% of r²SCAN's value."}, "rates": {"about": "Each is log₁₀ of a rate in s⁻¹, as ν exp(−E/kT) with that functional's energy. ν is 4.6 THz, the frequency in a sine-shaped well of the limiting hop's r²SCAN height, length and mass. That leaves out the entropy and the number of equivalent hops, which can add two or more decades, and an error of 0.1 eV is 0.75 decades at 400 °C.", "one pair's passages over the highest saddle": {"100 °C": {"r²SCAN": -9.1, "PBEsol": -9.2, "RPBE": -7.5, "optB86b-vdW": -8.4}, "400 °C": {"r²SCAN": 0.6, "PBEsol": 0.5, "RPBE": 1.5, "optB86b-vdW": 1.0}, "800 °C": {"r²SCAN": 5.1, "PBEsol": 5.0, "RPBE": 5.7, "optB86b-vdW": 5.4}}}, "the lowest form, in r²SCAN": {"form": "The guest is on a site of Si, 0.14 Å from its centre. Empty site: Si (4.5 Å from the guest).", "guest's nearest atoms' distances, Å": {"Co": [2.39, 2.39, 2.39, 2.47], "Si": [2.6, 2.6, 2.6, 2.74, 2.74, 2.75]}, "guest's Bader charge, e": 0.49, "guest's Bader volume, Å³": 12.4, "guest's moment, μB": 0.0, "relaxation volume, Å³": -2.6, "atoms around the guest (x y z from it, Å)": "Co -1.42 -1.42 -1.28; Co -1.42 1.28 1.43; Co 1.28 -1.42 1.43; Co 1.43 1.43 -1.42; Si 2.60 -0.06 0.06; Si -0.06 2.60 0.06; Si -0.06 -0.06 -2.60; Si -0.08 -2.74 0.08; Si -2.74 -0.08 0.08; Si -0.08 -0.08 2.74"}, "the highest saddle, in r²SCAN": {"on a hop in which": "an atom of Co moves 2.51 Å", "that atom's nearest atoms' distances, Å": {"Si": [2.17, 2.17, 2.19], "Co": [2.71, 2.71]}, "guest's nearest atoms' distances, Å": {"Co": [2.4, 2.4, 2.42, 3.11], "Si": [2.57, 2.58, 2.62, 2.8, 2.84, 2.84]}, "guest's Bader charge, e": 0.4, "guest's Bader volume, Å³": 13.8, "guest's moment, μB": 0.0, "relaxation volume, Å³": 1.6, "atoms around the guest (x y z from it, Å)": "Co 1.22 -1.44 1.48; Co -1.44 1.24 1.47; Co -1.54 -1.49 -1.13; Si -0.40 -0.30 -2.53; Si -0.12 2.57 0.15; Si 2.61 -0.17 0.23; Si -0.15 -2.79 0.19; Si -2.83 -0.12 0.18; Si -0.13 -0.12 2.83; Co 1.06 1.31 -2.61"}, "path": {"about": "Energies here are r²SCAN's with the quicker settings, over form A, which is the lowest with the final ones. These hops can be repeated without end, and each round advances the guest by 1.88 Å along [0 1 -1] on average.", "forms": {"A": {"energy, eV": 0.0, "form": "The guest is on a site of Si, 0.14 Å from its centre. Empty site: Si (4.5 Å from the guest)."}, "B": {"energy, eV": 0.07, "form": "The guest is on a site of Si, 0.03 Å from its centre. Empty site: Si (3.7 Å from the guest)."}, "C": {"energy, eV": 0.44, "form": "The guest is on a site of Si, 0.21 Å from its centre. Empty or shared sites: Co (2.1 Å from the guest), Si (3.6 Å from the guest). An atom of Co (4.2 Å from the guest) lies off the sites, 2.32 Å from an atom of Si."}, "D": {"energy, eV": 0.44, "form": "The guest is on a site of Si, 0.17 Å from its centre. Empty or shared sites: Co (2.1 Å from the guest), Si (2.5 Å from the guest). An atom of Co (4.2 Å from the guest) lies off the sites, 2.31 Å from an atom of Si."}, "E": {"energy, eV": 0.11, "form": "The guest is on a site of Si, 0.01 Å from its centre. Empty site: Si (2.7 Å from the guest)."}}, "hops": [{"from": "B", "to": "C", "in which": "an atom of Co moves 2.51 Å", "top, eV": 1.67}, {"from": "C", "to": "D", "in which": "an atom of Si moves 2.68 Å", "top, eV": 1.19}, {"from": "D", "to": "E", "in which": "an atom of Co moves 2.51 Å", "top, eV": 1.52}, {"from": "E", "to": "E", "in which": "the guest moves 2.67 Å", "top, eV": 1.16}, {"from": "E", "to": "D", "in which": "an atom of Co moves 2.51 Å", "top, eV": 1.52}, {"from": "D", "to": "C", "in which": "an atom of Si moves 2.68 Å", "top, eV": 1.19}, {"from": "C", "to": "B", "in which": "an atom of Co moves 2.51 Å", "top, eV": 1.67}]}, "notes_on_the_results": {"doubts": ["The final run for the highest saddle fell 0.09 eV into another electronic or magnetic state, and the atoms weren't relaxed again.", "With the final settings the highest saddle has forces of up to 0.74 eV/Å, so its energy may be a little high.", "The final run for another saddle fell 0.08 eV into another electronic or magnetic state, and the atoms weren't relaxed again.", "A host atom's hop limits the path, and atoms can take wrong sites well under its top. Cycles with two host atoms on wrong sites weren't tried, so the barrier is an upper bound."]}, "run_times": ["r²SCAN relaxation of the perfect supercell, in our DFT code (192 atoms): 121 s on 16 vCPUs (AMD EPYC).", "r²SCAN single points at the full cutoff, on the fine mesh with a search for lower electronic states, and on the coarse mesh, in our DFT code, 9 runs (191 to 192 atoms): 898 to 7,619 s each on 32 vCPUs (AMD EPYC, AMD EPYC 9755, Intel Xeon).", "single points in PBEsol, RPBE, optB86b-vdW, in our DFT code, 3 runs (191 to 192 atoms): 211 to 1,128 s each on 8 vCPUs (AMD EPYC, Intel Xeon).", "relaxations of a reference crystal or molecule in each functional, in our DFT code, 8 runs (2 to 8 atoms): 6 to 79 s each on 8 vCPUs (AMD EPYC).", "a search for forms and paths with the learned potential PET-OMat-S 1.0, which only proposes structures (191 atoms): 2,234 s on 8 vCPUs (AMD EPYC).", "a stretch of the search for the lowest path, which is many r²SCAN relaxations and elastic bands, in our DFT code, 7 runs (191 atoms): 9 to 3,511 s each on 16 vCPUs (Intel Xeon).", "single points in PBEsol, RPBE, optB86b-vdW, in our DFT code (191 atoms): 180 s on one H100.", "a search for single sites' forms with the learned potential PET-OMat-S 1.0, which only proposes structures, 2 runs (191 to 192 atoms): 72 to 312 s each on 4 vCPUs (AMD EPYC, Intel Xeon).", "r²SCAN relaxations of one site, in our DFT code, 2 runs (191 to 192 atoms): 213 to 306 s each on 8 vCPUs (AMD EPYC, Intel Xeon)."]}